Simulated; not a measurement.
{"formula": "CaGaAl", "space_group": "P4/nmm", "property": "optical response and colour of a metal", "method": {"name": "r²SCAN", "program": "dft", "known_error": "In our tests on 21 metals, its reflectance near 633 nm missed the measured one by 4 percentage points in the median, but by 19 to 28 in copper, TiN and AuAl₂, and in an earlier test by 38 in VN."}, "notes": ["The spectrum is that of independent particles, without local fields or spin–orbit coupling. The free electrons' damping isn't calculated, but taken as 0.1 eV. The transitions between bands are smeared by 0.1 eV, and their lifetimes, which would smooth peaks and dips, are left out.", "A reflectance is a flat surface's at normal incidence, and the colour is that of its mirror reflection in daylight. They and ε are means over polarisations. The film is free-standing and has that mean ε, and the sunlight is AM1.5G. The sphere is far smaller than the wavelength, and a value for a range is a mean over photon energy.", "The lowest plasmon is taken as the first energy at which ε₁ rises through zero with an ε₂ under 2, or under 5 if that zero is sharp. The strongest peak of energy loss can lie far higher. Over 8 eV ε₁ often grazes zero, so the plasmon can be many eV wide, and another zero could have counted. Its energy hasn't been tested against measurement."], "structure": {"origin_choice": 2, "cell": {"a": 4.24, "c": 7.369}, "sites": [["Ca", "2c", 0.25, 0.25, 0.3323], ["Ga", "2c", 0.25, 0.25, 0.7759], ["Al", "2a", 0.75, 0.25, 0]], "relaxed_in": "r²SCAN", "starting_structure": "a calculated one from the Alexandria database"}, "values": {"unscreened_plasma_energy_of_free_electrons_eV": 3.26, "least_unscreened_plasma_energy_over_polarisations_eV": 1.35, "polarisation_of_plasmon_and_onset": "across c", "lowest_plasmon_eV": 12.87, "interband_onset_eV": null, "reflectance_percent": {"450 nm": 63, "550 nm": 59, "633 nm": 57, "650 nm": 57}, "permittivity_at_633_nm": {"ε1": 10, "ε2": 32}, "interband_ε2": {"0.5 eV": 15, "0.75 eV": 12, "1 eV": 9.0, "1.25 eV": 14, "1.5 eV": 19, "2 eV": 31, "3 eV": 17, "5 eV": 5.1}, "colour_CIELAB": {"L*": 81, "a*": -1, "b*": -3, "C*": 3}, "sunlight_absorbed_by_an_opaque_piece_percent": 45, "daylight_through_a_10_nm_film_percent": 13, "width_of_hyperbolic_range_eV": 0.35, "absorption_of_a_small_sphere_in_water_um2_per_um3": {"400 to 700 nm": 9.9, "700 to 1350 nm": 4.0}, "mean_interband_ε2_from_800_to_2500_nm": 13}, "ground_state": {"method": "r²SCAN", "program": "dft", "energy_above_hull_meV_per_atom": 7, "magnetic_order": "none"}, "notes_on_the_results": {"notes": ["The free electrons' plasma energy is 3.26 eV (3.9 across c and 1.3 along c). The plasmon is given for light polarised across c, where the crystal conducts best. That polarisation's ε₁ first rises through zero at 0.99 eV, but with an ε₂ of 14 that is too damped to count as a plasmon. The lowest zero that is sharp, or has little loss, is the plasmon at 12.87 eV.", "Up to 8 eV, the mean ε₂ of the transitions between bands has a local peak of 32 at 2.0 eV. For light polarised across c, the ε₂ of the transitions between bands is already over 1 at 0.3 eV, the lowest energy that is looked at, so no onset is given. A clear window, in which it stays under 1 just above the plasmon, is looked for only where the plasmon lies under 5 eV.", "At 633 nm, depending on the polarisation, it reflects 56% across c and 61% along c, a contrast of 5 points.", "The absorption of a small sphere of it in water has no strong, clear peak between 0.5 and 5 eV, but rises to 90 μm² per μm³ by 5 eV. The sphere's plasmon needs ε₁ near −3.5 and a small ε₂.", "From 0.32 eV to 0.67 eV the crystal is hyperbolic: ε₁ is negative for one polarisation and positive for another, and in both larger in size than ε₂. The loss matters least at 0.40 eV, where ε is −105 + 53i across c and 14 + 6.3i along c. Its lower end is set by the positive ε₁, and just beyond it ε is 7.7 + 9.1i along c. Its upper end is set by the negative ε₁, and just beyond it ε is −20 + 21i across c.", "The remaining notes are on the crystal's structure and ground state.", "Another structure of this formula, one from Alexandria in space group Pnma, lies 6 meV per atom below the crystal."]}, "run_times": {"this_property": ["r²SCAN single point with independent-particle optics (6 atoms, 400 k-points, 100-point k-mesh for the optics, 75 bands, k·p interpolation between the k-points): 53 s on 4 vCPUs (Intel Xeon)."]}}